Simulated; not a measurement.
{"formula": "RhIr2Zn5", "space_group": "I4/mmm", "property": "Bader charges", "method": {"name": "r²SCAN, with Bader's analysis of the density", "program": "our DFT code", "known_error": "In our tests on over 100 crystals, our DFT code's and VASP's mean charges of an element differed by 0.01 e in the median, and by about 0.3 e at most, in perchlorates, where our DFT code's match a calculation with all the electrons."}, "notes": ["Sites are numbered by element in the order of the structure's list, and are given only where an element's atoms differ by 0.05 e or more.", "A Bader charge is not an oxidation state: in a salt it's usually smaller, and in an alloy it also counts how the atoms share the space.", "Our own script averages the atoms' charges, and gives any maximum of the density on a bond between two like atoms of a non-metal or metalloid to those atoms.", "Electrons between the atoms, as in an electride, count as an atom's unless the density has a maximum there.", "The values leave out spin–orbit coupling."], "structure": {"cell": {"a": 5.99, "c": 6.006}, "sites": [["Rh", "2a", 0, 0, 0], ["Ir", "4c", 0, 0.5, 0], ["Zn", "2b", 0, 0, 0.5], ["Zn", "8f", 0.25, 0.25, 0.25]], "relaxed_in": "r²SCAN", "starting_structure": "a calculated one from the Alexandria database"}, "values": {"mean_charges_e": {"Rh": -0.51, "Ir": -0.84, "Zn": 0.44}, "charges_of_unlike_sites_e": {"Zn1": 0.32, "Zn2": 0.47}, "mean_basin_volumes_Å3": {"Rh": 16.4, "Ir": 18.6, "Zn": 10.8}}, "ground_state": {"method": "r²SCAN", "program": "our DFT code", "energy_above_hull_meV_per_atom": 23, "magnetic_order": "none"}, "run_times": {"this_property": ["Our DFT code, r²SCAN single point with Bader charges (8 atoms, 864 k-points): 23 s on 4 vCPUs (AMD EPYC)."]}}